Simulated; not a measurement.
{"formula": "Ba5Se4S", "space_group": "Immm", "property": "point defect", "of": {"defect": "N on S's site"}, "method": {"name": "r²SCAN+rVV10 supercell at one k-point, searched from several starting structures in PBEsol, corrected for its size, and set against HSE06's band edges", "program": "VASP 6.6.1, with our DFT code for the band edges and the permittivity, and pydefect 0.10.1 for the correction", "known_error": "Twenty-four acceptors' levels were 0.26 eV from measured ones on average, and mostly too deep; formation energies were 0.5 eV off for Schottky and Frenkel pairs, nearly all in halides, and a like calculation of neutral oxygen vacancies was 0.8 eV off."}, "notes": ["Charges from +3 to −1 were calculated, in a supercell of 50 atoms whose images lie 11.4 Å apart. There, at one mean-value k-point, away from Γ, VASP relaxed 19 defect structures with PBEsol, and then, with r²SCAN+rVV10, the best at each charge that the defect held. A relaxation stops, often at its first step in the second functional, once it is predicted to gain under 4 meV more in the first or 8 meV in the second, and that gain is counted. One that runs out of steps may have up to 50 meV left. The size correction (after Kumagai and Oba) uses a static permittivity of 12.1 to 12.5 by axis.", "The remaining notes are on the crystal's structure and ground state.", "The gap in r²SCAN+rVV10 is typically 20 to 30% too narrow, by our tests."], "caution": "Some of these results are doubtful; see the notes after them.", "structure": {"cell": {"a": 4.64, "b": 6.57, "c": 23.216}, "sites": [["Ba", "2a", 0, 0, 0], ["Ba", "4i", 0, 0, 0.2007], ["Ba", "4i", 0, 0, 0.4036], ["Se", "4j", 0.5, 0, 0.0996], ["Se", "4j", 0.5, 0, 0.3016], ["S", "2d", 0.5, 0, 0.5]], "relaxed_in": "r²SCAN+rVV10", "starting_structure": "a calculated one from the Alexandria database"}, "values": {"host_band_gap_eV": 2.84, "stable_charges": null, "transition_levels": [{"charges": "+2/+1", "above_valence_band_eV": null, "below_conduction_band_eV": null}, {"charges": "+1/0", "above_valence_band_eV": null, "below_conduction_band_eV": null}, {"charges": "0/-1", "above_valence_band_eV": 1.76, "below_conduction_band_eV": 1.07}], "formation_energy_with_fermi_level_at_valence_band_top_eV": {"+3": 0.12, "+2": -0.16, "+1": null, "0": 1.59, "-1": 3.35}, "formation_energy_with_fermi_level_in_mid_gap_eV": 1.59, "growth_for_these_energies": {"favours_the_defect": "most", "chemical_potentials_from_elements_at_0_K_eV": {"N": -1.03, "S": -4.43}, "in_equilibrium_with": ["N₂ gas at 1000 K and 1 bar", "solid BaS from the Materials Project", "solid Ba₁₂N₇ from our own calculations"]}, "unpaired_electrons": {"+2": 1, "+1": 0, "0": 1, "-1": 0}, "capture_of_a_carrier": {"charge_before": -1, "captures": "hole", "zero_phonon_line_eV": 1.76, "relaxation_energy_eV": 0.63, "mean_phonon_energy_meV": 15, "huang_rhys_factor": 42.0, "classical_barrier_to_nonradiative_capture_eV": 0.51, "emission_peak_if_radiative_eV": 1.14, "emission_width_at_300_K_eV": 0.43}}, "ground_state": {"method": "r²SCAN+rVV10", "program": "our DFT code", "energy_above_hull_meV_per_atom": 4, "magnetic_order": "none"}, "notes_on_the_results": {"notes": ["Aligned by the mean electrostatic potential, HSE06's valence-band top lies 0.33 eV below r²SCAN+rVV10's, and its conduction-band bottom 0.27 eV above r²SCAN+rVV10's, whose gap is 2.24 eV with the supercell's settings. Unless it is said below, a deep level stays put while those edges move, so its depth changes by that edge's shift.", "At a charge of −1, it has 6 Ba at 2.94 to 3.03 Å, where S had 6 Ba at 3.22 to 3.28 Å. At a charge of 0, with one unpaired electron and 92% of the atoms' spin on one N, it has 6 Ba at 3.07 to 3.22 Å, where S had 6 Ba at 3.22 to 3.28 Å. At a charge of +2, with one unpaired electron and 73% of the atoms' spin on one N, it has 1 S at 1.65 Å and 2 Ba at 2.59 Å, where S had 6 Ba at 3.22 to 3.28 Å (of which 4 Ba are now 4.45 to 5.92 Å away), and lies 2.9 Å off the site.", "These energies put the crystal 4 meV per atom above its competing phases of other formulas, which is within the functional's error, so it is taken as level with them, which narrows the chemical potentials' range or fixes them.", "At a charge of −1 the defect can capture a hole from the valence-band top, which frees 1.76 eV. The atoms then move, by 4.7 amu^½ Å in mass-weighted distance, and give 0.63 eV to phonons, so the emission peaks at 1.14 eV. Of that relaxation, 0.22 eV is the correction for the cell's size, mostly for the ions' polarisation beyond it. The motion and its forces are only those within the cell. By the forces that set off that motion, the phonons' mean energy is 15 meV, and so the Huang–Rhys factor is 42. That makes the band 0.23 eV wide at half its height in the cold, and 0.43 eV at 300 K. The two states' parabolas cross 0.51 eV up, which is the classical barrier to capture without light. Any error in HSE06's gap passes into these energies. Stiff modes rule the phonons' mean energy, so the Huang–Rhys factor is a lower bound. In our tests in GaN, this method's emission peaks were 0.15 to 0.9 eV too low.", "The closed shell at a charge of +1 came out unstable beside a stable open one, from whose structure it wasn't started. So a lower form or spin of it may have been missed, and its energy and levels aren't settled.", "These numbers aren't settled, and are only for information. The charges that came out stable are +2, 0 and −1. With the Fermi level at the valence-band top, the formation energy came out at 1.21 eV at a charge of +1. Counted from the valence-band top, the runs put the level (+2/0) at 0.87 eV.", "N₂ is taken as no richer than at 1000 K and 1 bar, and all else is at 0 K. With the Fermi level less than 0.08 eV above the valence-band top its energy is below zero, so it would form until it had pushed the Fermi level back.", "Its structure at a charge of +1 isn't described here, and may differ by bonds that are broken or made. At a charge of +2 it has moved so far that it is really an interstitial beside a vacancy. Only the nearest neighbours are listed, so longer bonds may be left out. HSE06 often makes so wide a gap too narrow, by a few tenths of an eV or, in the widest, by over 2 eV, so levels may lie further from one edge or both than is given, and one just inside the true gap may be missed. The edges' error also passes into the formation energies of charged states, and of those with a shallow or localised carrier."]}, "run_times": {"this_property": ["Our DFT code, r²SCAN single point, 2 runs (10 atoms): 9 s (25 k-points) and 16 s (120 k-points) on 4 vCPUs (AMD EPYC).", "Our DFT code, r²SCAN single point with band energies, 2 runs (10 atoms, 25 k-points): 10 s (bands at 13 k-points) and 20 s (bands at 59 k-points) on 4 vCPUs (AMD EPYC).", "Our DFT code, HSE06 single point with band energies (10 atoms, 25 k-points, bands at 4 k-points): 1.9 min on 16 vCPUs (Intel Xeon).", "Our DFT code, r²SCAN single point with band energies (10 atoms, 64 k-points, bands at 4 k-points): 31 s on 4 vCPUs (Intel Xeon).", "Our DFT code, r²SCAN DFPT Γ-point phonons, permittivity and Born charges with their ground state (10 atoms, 40 k-points, further k-points of its own for the field's response): 61 s on 16 vCPUs (Intel Xeon).", "pydefect, finite-size charge corrections, 21 runs: 2 to 3 s each on 4 vCPUs, summing to 50 s.", "Its runs, timed or not, include those on the perfect crystal, and any on an element, but not those behind its hull of competing phases."]}}